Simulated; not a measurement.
{"formula": "Mg2TeSe", "space_group": "P3m1", "property": "point defect", "of": {"defect": "Mg vacancy", "site": ["Mg", "1a", 0, 0, 0]}, "method": {"name": "r²SCAN+rVV10 supercell at one k-point, searched from several starting structures in PBEsol, corrected for its size, and set against HSE06's band edges", "program": "VASP 6.6.1, with our DFT code for the band edges and the permittivity, and pydefect 0.10.1 for the correction", "known_error": "This sort of defect wasn't checked systematically, but donors' levels deeper than 0.1 eV were 0.4 eV from measured ones on average, and anion vacancies' 0.6 eV, and localised holes were up to 0.8 eV too deep; formation energies were 0.5 eV off for Schottky and Frenkel pairs, nearly all in halides, and a like calculation of neutral oxygen vacancies was 0.8 eV off."}, "notes": ["Charges from +4 to −2 were calculated, in a supercell of 48 atoms whose images lie 11.3 Å apart. There, at one mean-value k-point, away from Γ, VASP relaxed 28 defect structures with PBEsol, and then, with r²SCAN+rVV10, the best at each charge that the defect held. A relaxation stops, often at its first step in the second functional, once it is predicted to gain under 4 meV more in the first or 8 meV in the second, and that gain is counted. One that runs out of steps may have up to 50 meV left. The size correction (after Kumagai and Oba) uses a static permittivity of 7.0 to 7.5 by axis. Of two sites it is on the one that is lowest at a charge of −2, by 0.06 eV in PBEsol. Its other charges were started only there, and on another site its levels may differ.", "The remaining notes are on the crystal's structure and ground state.", "The gap in r²SCAN+rVV10 is typically 20 to 30% too narrow, by our tests.", "With spin–orbit coupling a gap in r²SCAN+rVV10 is usually too narrow, so it needn't be nearer the real one than the gap without."], "caution": "Some of these results are doubtful; see the notes after them.", "structure": {"cell": {"a": 4.38, "c": 7.116}, "sites": [["Mg", "1a", 0, 0, 0], ["Mg", "1b", "1/3", "2/3", 0.4598], ["Te", "1a", 0, 0, 0.6073], ["Se", "1b", "1/3", "2/3", 0.0989]], "relaxed_in": "r²SCAN+rVV10", "starting_structure": "a calculated one from the Alexandria database"}, "values": {"host_band_gap_eV": 2.67, "stable_charges": null, "transition_levels": [{"charges": "0/-1", "above_valence_band_eV": null, "below_conduction_band_eV": null}, {"charges": "-1/-2", "above_valence_band_eV": 1.4, "below_conduction_band_eV": 1.26, "kind": "hole localised at the defect"}], "formation_energy_with_fermi_level_at_valence_band_top_eV": {"+2": 2.34, "0": null, "-1": 3.14, "-2": 4.54}, "formation_energy_with_fermi_level_in_mid_gap_eV": 1.81, "growth_for_these_energies": {"favours_the_defect": "most", "chemical_potentials_from_elements_at_0_K_eV": {"Mg": -1.97}, "in_equilibrium_with": ["the phases into which the crystal would decompose, in its place", "solid MgTe from the Materials Project", "solid MgTe₂ from the Materials Project"]}, "opposite_growth": {"chemical_potentials_from_elements_at_0_K_eV": {"Mg": 0.0}, "in_equilibrium_with": ["the phases into which the crystal would decompose, in its place", "elemental Mg"], "adds_to_formation_energy_eV": 1.97}, "unpaired_electrons": {"-1": 1, "-2": 0}, "capture_of_a_carrier": {"charge_before": -1, "captures": "electron", "zero_phonon_line_eV": 1.26, "relaxation_energy_eV": 0.44, "mean_phonon_energy_meV": 27, "huang_rhys_factor": 16.1, "classical_barrier_to_nonradiative_capture_eV": 0.39, "emission_peak_if_radiative_eV": 0.82, "emission_width_at_300_K_eV": 0.37}}, "ground_state": {"method": "r²SCAN+rVV10", "program": "our DFT code", "energy_above_hull_meV_per_atom": 35, "magnetic_order": "none"}, "notes_on_the_results": {"notes": ["Aligned by the mean electrostatic potential, HSE06's valence-band top lies 0.28 eV below r²SCAN+rVV10's, and its conduction-band bottom 0.02 eV above r²SCAN+rVV10's, whose gap is 2.36 eV with the supercell's settings. These values leave out spin–orbit coupling, which narrows the ground state's gap by 0.26 eV. Unless it is said below, a deep level stays put while those edges move, so its depth changes by that edge's shift.", "The level (0/−1) isn't given: a further hole may well be held like the one before it, but this method can't show how deeply. At the level (−1/−2) the hole is localised on a single Te (one with 3 Mg neighbours). Its energy is taken from the orbital that it empties, in the distorted cell with that orbital filled, since r²SCAN would spread it out, and moves with the valence-band top from r²SCAN to HSE06.", "At a charge of −2, its 3 nearest Se (at first 2.63 Å away) move about 0.05 Å outwards, and its nearest Te (at first 2.79 Å away) moves about 0.15 Å inwards. At a charge of +2, one Te atom nearby moves 3.1 Å, into the empty site, and then has 3 Se at 2.80 Å. At a charge of −1 the defect has the localised hole. 75% of its orbital is on one Te. The Te's 3 bonds to Mg, of 2.69 Å, lengthen by 0.09 Å. The Te moves 0.35 Å relative to those neighbours.", "These energies put the crystal 35 meV per atom above its competing phases of other formulas, so it is taken as level with them, which narrows the chemical potentials' range or fixes them.", "At a charge of −1 the defect can capture an electron from the conduction-band bottom, which frees 1.26 eV. The atoms then move, by 5.0 amu^½ Å in mass-weighted distance, and give 0.44 eV to phonons, so the emission peaks at 0.82 eV. Of that relaxation, 0.08 eV is the correction for the cell's size, mostly for the ions' polarisation beyond it. The motion and its forces are only those within the cell. By the forces that set off that motion, the phonons' mean energy is 27 meV, and so the Huang–Rhys factor is 16. That makes the band 0.26 eV wide at half its height in the cold, and 0.37 eV at 300 K. The two states' parabolas cross 0.39 eV up, which is the classical barrier to capture without light. Any error in HSE06's gap passes into these energies. Stiff modes rule the phonons' mean energy, so the Huang–Rhys factor is a lower bound. In our tests in GaN, this method's emission peaks were 0.15 to 0.9 eV too low.", "At a charge of +2, +1 and 0 at least one starting structure didn't settle, or rearranged the whole cell, and is left out. At a charge of 0 or above, the vacancy's holes can bond the anions around it in many ways. So further starting structures brought those anions together, or moved one towards the empty site. The most promising new structures, if any, were also relaxed in r²SCAN+rVV10, and count where it finds them clearly lower. A still lower one isn't ruled out.", "These further numbers aren't settled. A state at a charge of 0 isn't counted, since this method can't put a further, loosely held hole on the same footing as the trapped first one. If it is counted, then by r²SCAN+rVV10's own states, at +4, +3, +2, +1, 0, −1 and −2, without the trapped one, the metastable (0/−1) lies 0.10 eV above the valence-band top, and (+2/−1) lies 0.40 eV above the valence-band top. A carrier in a wide orbital is counted from its band edge there, and moves with it from r²SCAN to HSE06. The energy of so spread a hole depends on the cell. At its one k-point, the perfect crystal's highest filled level lies 0.15 eV below the valence-band top.", "Whether a charge more positive than 0 is stable isn't known, since that turns on an energy that this method can't give.", "These numbers aren't settled, and are only for information. The charges that came out stable are +2, −1 and −2. With the Fermi level at the valence-band top, the formation energy came out at 4.17 eV at a charge of +4, 3.00 eV at +3 and 2.89 eV or less at 0. A bound isn't a run's energy, but that of the next charge with a weakly bound carrier added. Counted from the valence-band top, the runs put the level (+2/−1) at 0.27 eV.", "With the Fermi level less than 0.39 eV below the conduction-band bottom its energy is below zero, so it would form until it had pushed the Fermi level back.", "At a charge of +2 it has in effect become Te on Mg's site beside a vacancy of Te. No barrier to that change was calculated, so a plain vacancy may persist, with other levels. Only the nearest neighbours are listed, so longer bonds may be left out. HSE06 often makes so wide a gap too narrow, by a few tenths of an eV or, in the widest, by over 2 eV, so levels may lie further from one edge or both than is given, and one just inside the true gap may be missed. The edges' error also passes into the formation energies of charged states, and of those with a shallow or localised carrier.", "The remaining notes are on the crystal's structure and ground state.", "Another structure of this formula, one from Alexandria in space group I-42d, lies 12 meV per atom below the crystal."]}, "run_times": {"this_property": ["Our DFT code, r²SCAN single point, 2 runs (4 atoms): 6 s (108 k-points) and 11 s (450 k-points) on 4 vCPUs (AMD EPYC).", "Our DFT code, r²SCAN single point with band energies, 2 runs (4 atoms, 108 k-points): 6 s (bands at 7 k-points) and 11 s (bands at 68 k-points) on 4 vCPUs (AMD EPYC).", "Our DFT code, HSE06 single point (4 atoms, 108 k-points): 12 s on 16 vCPUs (AMD EPYC).", "Our DFT code, r²SCAN single point with band energies (4 atoms, 196 k-points, bands at 4 k-points): 8 s on 4 vCPUs (Intel Xeon).", "Our DFT code, r²SCAN DFPT Γ-point phonons, permittivity and Born charges with their ground state (4 atoms, 144 k-points, further k-points of its own for the field's response): 42 s on 4 vCPUs (AMD EPYC).", "pydefect, finite-size charge corrections, 33 runs: 2 to 5 s each on 4 vCPUs, summing to 90 s.", "Its runs, timed or not, include those on the perfect crystal, and any on an element, but not those behind its hull of competing phases."]}}